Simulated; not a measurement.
{"formula": "W2Mo", "space_group": "Fmmm", "property": "orbital make-up of the electronic states", "method": {"name": "r²SCAN, with Löwdin's projections of the states", "program": "our DFT code", "known_error": "In our tests on 61 crystals, our DFT code and VASP agreed within 0.05 eV on a centre and 1 point on a share nine times in ten, but another choice of orbitals often changes a share by 10 to 60% of itself, and typically moves a centre by 0.1 eV, or by 0.3 for an early metal's d and 0.7 for a metal's p."}, "notes": ["Our DFT code projects the states on free atoms' orbitals, made orthogonal by Löwdin's method, and our own script averages over energy, so counts and shares are approximate.", "A shell's centre is the mean energy of the middle 80% of its filled states, over all its element's atoms, and its marks are the means around their 10% and 90% points. Its count includes its share of the bonds, so a formally empty shell has one too.", "Energies are from the Fermi level, and states are counted down to −17 eV. A shell may have gaps between its marks, so its centre is a mean and needn't be a level. Weight in a distant band can pull a mark far out, and the centre too.", "Densities of states are of both spins, and are converged to about 5%, except beside narrow peaks and in dips. Those at the Fermi level are averaged over about 0.1 eV, so beside a steep edge they take in its tail.", "The rest of the states lies in shells that aren't named, such as most elements' outer s, or in no orbital, as between the atoms. Most metals' empty p shells aren't projected on, so their neighbours' counts and shares take in part of that weight.", "These states are calculated without spin–orbit coupling, which would split W 5d."], "structure": {"cell": {"a": 3.162, "b": 4.474, "c": 13.418}, "sites": [["W", "8i", 0, 0, 0.3335], ["Mo", "4a", 0, 0, 0]], "relaxed_in": "r²SCAN", "starting_structure": "a calculated one, made by putting other elements into a structure from the Materials Project or the Crystallography Open Database and relaxing it with the learned potential PET-OMat"}, "values": {"filled_shells": {"W 5d": {"electrons_per_atom": 4.9, "centre_eV": -3.22, "lower_mark_eV": -5.4, "upper_mark_eV": -1.3}, "Mo 4d": {"electrons_per_atom": 5.2, "centre_eV": -3.07, "lower_mark_eV": -5.1, "upper_mark_eV": -1.2}}, "states_at_the_fermi_level_per_eV_per_atom": 0.42, "mean_states_per_eV_per_atom_in_ranges_from_the_fermi_level": {"−1.5 to 0 eV": 0.47, "−0.3 to 0 eV": 0.4, "0 to 0.3 eV": 0.53, "0 to 1.5 eV": 0.77}, "shares_at_the_fermi_level_percent": {"W 5d": 52, "Mo 4d": 34, "the rest": 14}, "states_at_the_fermi_level_per_eV_per_atom_of_its_element": {"W 5d": 0.33, "Mo 4d": 0.42}}, "ground_state": {"method": "r²SCAN", "program": "our DFT code", "energy_above_hull_meV_per_atom": 6, "magnetic_order": "none"}, "notes_on_the_results": {"notes": ["Within 1.5 eV of the Fermi level the density of states, per eV and atom and averaged over about 0.1 eV, is highest (1.04) at +1.45 eV. Within 1.5 eV of the Fermi level it is lowest (0.38) at −0.45 eV."]}, "run_times": {"this_property": ["Our DFT code, r²SCAN single point with density of states (3 atoms, 14×14×14 k-mesh, 26×26×26 k-mesh for the density of states): 12 s on 16 vCPUs (AMD EPYC)."]}}